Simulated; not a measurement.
{"formula": "K2CuVSe4", "space_group": "Fddd", "property": "large polarons", "method": {"name": "r²SCAN+rVV10, by Fröhlich's model and Feynman's solution of it, from the band masses, the Born charges and the vibrations at Γ, with the response to a field in r²SCAN", "program": "dft", "known_error": "In our tests on six simple semiconductors and halides, the electrons' coupling lay within 20% of the value that follows from measurements in five (listed by Devreese, arXiv:cond-mat/0004497) and was half of it in CuCl (whose measured phonon we took from memory), and holes, edges of d or f bands and compounds of Pb, Bi or Po weren't tested."}, "notes": ["Spin–orbit coupling is left out. Where an edge is made of the levels of Se, other than s levels, it can change that carrier's mass severalfold, and the other values change with the mass.", "Masses are in electron masses, at the polar phonons' energy from each band edge, and α is the Fröhlich coupling. The model leaves out short-range forces, which can trap a carrier whatever its α.", "Here k is in the reciprocal vectors of the cell that is given.", "The remaining notes are on the crystal's structure and ground state.", "r²SCAN+rVV10 puts Cu's and Ag's filled d levels too high, so such a compound's gap is typically 0.6 to 1.1 eV too narrow, and can close."], "caution": "Some of these results are doubtful; see the notes after them.", "values": {"electron_frohlich_coupling": 2.43, "electron_polaron_binding_meV": 45, "electron_polaron_mass_m_e": 3.1, "hole_frohlich_coupling": 2.33, "hole_polaron_binding_meV": 43, "hole_polaron_mass_m_e": 2.5, "mean_longitudinal_polar_phonon_meV": 18}, "structure": {"origin_choice": 2, "cell": {"a": 5.588, "b": 13.163, "c": 23.234}, "sites": [["K", "16g", 0.125, 0.125, 0.4444], ["Cu", "8a", 0.125, 0.125, 0.125], ["V", "8b", 0.125, 0.125, 0.625], ["Se", "32h", 0.109, 0.2736, 0.9322]], "relaxed_in": "r²SCAN+rVV10", "starting_structure": "a measured one from the Crystallography Open Database"}, "ground_state": {"method": "r²SCAN+rVV10", "program": "dft", "energy_above_hull_meV_per_atom": 0, "magnetic_order": "none"}, "notes_on_the_results": {"notes": ["ε∞ is 5.73 and ε₀ is 8.57, and 1/ε∞ − 1/ε₀, as a mean over directions, is 0.0592. The longitudinal polar modes that screen most lie between 13 and 48 meV. One mean stands for them only roughly.", "Electrons, at the zone-boundary point k = (0, 0, 1): the conductivity mass is 1.9, and α uses ⟨√m⟩² = 2.0, over 2 bands. Summed over the polar modes, α is 2.43, and with a mean phonon of 18 meV the length √(ħ/2mω) is 10.3 Å. The polaron is bound by 45.0 meV, and its mass is 3.1. The bands' mixing, which is left out, would make the polaron heavier. By direction and band, the masses run from about 0.78 to 5.1 or more, so one mass stands for them only roughly.", "Holes, at a point near k = (0.48, 0, 0.16): the conductivity mass is 1.5, and α uses ⟨√m⟩² = 1.8. Summed over the polar modes, α is 2.33, and with a mean phonon of 18 meV the length √(ħ/2mω) is 11.0 Å. The polaron is bound by 42.6 meV, and its mass is 2.5. With the band's anisotropy, the coupling is taken to add to the polaron's mass as α = 2.70 would in a round band. By direction and band, the masses run from about 0.72 to 5.8 or more, so one mass stands for them only roughly.", "With so narrow a calculated gap, ε∞ and a light band's mass can be far off, and the polarons' values with them."]}, "run_times": {"this_property": ["r²SCAN+rVV10 finite-difference Γ-point phonons with their ground state (16 atoms, 81 k-points): 3.0 min on 16 vCPUs (Intel Xeon).", "r²SCAN DFPT permittivity and Born charges with their ground state (16 atoms, 81 k-points, further k-points of its own for the field's response): 25 s on 16 vCPUs (Intel Xeon).", "r²SCAN+rVV10 single point with band energies, 2 runs (16 atoms, 20 k-points): 11 s (bands at 56 k-points) and 47 s (bands at 196 k-points) on 16 vCPUs (Intel Xeon).", "r²SCAN+rVV10 single point with band energies (16 atoms, 20 k-points, bands at 1 k-point): 9 s on 4 vCPUs (Intel Xeon).", "Together these used 71 vCPU-minutes."]}}